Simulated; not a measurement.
{"formula": "Sc2RuAg2", "space_group": "I4/mmm", "property": "Mössbauer parameters", "of": {"nucleus": "99Ru"}, "method": {"name": "r²SCAN", "program": "dft", "known_error": "In our tests its isomer shifts missed 11 measured ones by 0.06 mm/s on average, of a range of 1.9."}, "notes": ["The parameters are for atoms at rest. Velocities are for the γ ray of 89.4 keV. The coupling is eQVzz, for the excited level's tabulated quadrupole moment Q of +231 mb (Stone, IAEA, INDC(NDS)-0833, 2021).", "The isomer shift is against Ru metal, from the density at the nucleus by a straight line that is fitted to the measured shifts of 11 sites. Four of those are complex ions, which we calculated in salts of our own choice. We haven't compared this nucleus's calculated couplings with measured ones."], "structure": {"cell": {"a": 3.32, "c": 16.092}, "sites": [["Sc", "4e", 0, 0, 0.4065], ["Ru", "2a", 0, 0, 0], ["Ag", "4e", 0, 0, 0.2007]], "relaxed_in": "r²SCAN", "starting_structure": "a guess, made by putting other elements into another crystal's structure, and relaxing or resizing it with learned potentials"}, "values": {"sites": {"Ru": {"isomer_shift_mm_per_s": -0.1, "quadrupole_coupling_mm_per_s": 0.13, "Vzz_1e21_V_per_m2": 1.65, "asymmetry": 0, "Vzz_axis": "along c"}}}, "ground_state": {"method": "r²SCAN", "program": "dft", "energy_above_hull_meV_per_atom": 0, "magnetic_order": "none"}, "notes_on_the_results": {"notes": ["By Löwdin's projections, Ru's d orbitals hold 7.57 electrons, and dxy + dx²−y² − (dxz + dyz)/2 − dz² is −0.08, with z along the axis of Vzz. These counts move charge from anions to cations, so they compare only between sites with like neighbours, and to about 0.03 electron. A positive imbalance makes Vzz more positive, but uneven p orbitals, which aren't counted, often outweigh it."]}, "run_times": {"this_property": ["r²SCAN single point with electric field gradients (5 atoms, 5,400 k-points): 10 s on 16 vCPUs (AMD EPYC).", "r²SCAN single point with electric field gradients (5 atoms, 2,048 k-points): 20 s on 4 vCPUs (AMD EPYC).", "r²SCAN single point (5 atoms, 1,125 k-points): 12 s on 4 vCPUs (AMD EPYC).", "Together these used 4.8 vCPU-minutes."]}}